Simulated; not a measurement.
{"formula": "MgWO4", "space_group": "C2/c", "property": "phonon spectrum", "method": {"name": "harmonic phonons by finite displacements in r²SCAN+rVV10", "program": "The DFT code for the forces and phonopy 4.13 for the interpolation, with our own scripts for the force constants and sums", "known_error": "In our tests of r²SCAN on insulators without moments, the highest optical frequency at Γ, without any longitudinal shift, was typically 1.3% from the measured one (91 crystals) and the entropy at 298 K 1.2% (62), with nine in ten within about 6 and 4%, but one soft polar mode was 30% too low."}, "notes": ["The force constants are from frozen waves at 6 distinct wavevectors, on a superlattice that is at least 9 Å across.", "The LO–TO splitting is from Born charges and ε∞ found by perturbation theory with r²SCAN.", "The optical frequencies at Γ are without the shift of the longitudinal modes.", "The sums over the modes are given whether or not the crystal survives to each temperature, and leave out anharmonicity and thermal expansion.", "An instability between the calculated wavevectors could be missed, as could a weak one to a uniform strain.", "The Debye temperature is that of a Debye spectrum with the same mean frequency, and can lie far from the usual one, which rests on the sound waves.", "The dispersion's lines are in the reciprocal axes of the conventional cell, and run from Γ up to the wave that doubles the primitive cell. A point with * is interpolated, which is least sure for the lowest branches, and can make a real mode imaginary. At ζ = 0 the longitudinal modes have their shift for that direction. On a superlattice under 10 Å across, a low mode with * can be off by half or more, as one was in our test of HfVGe.", "Wavevectors q are in the reciprocal axes of the conventional cell. After ≡ comes the shortest equivalent one.", "The values leave out spin–orbit coupling.", "The remaining notes are on the crystal's structure and ground state.", "In a wide-gap oxide of Ti, V, Nb, Ta, Mo or W, the gap in r²SCAN+rVV10 is typically 0 to 15% below the measured edge of absorption, by our tests."], "caution": "Some of these results are doubtful; see the notes after them.", "structure": {"cell": {"a": 6.27, "b": 12.001, "c": 4.829, "beta": 129.65}, "sites": [["Mg", "4e", 0, 0.0942, 0.25], ["W", "4e", 0, 0.5966, 0.25], ["O", "8f", 0.2202, 0.3173, 0.7383], ["O", "8f", 0.2396, 0.4587, 0.227]], "relaxed_in": "r²SCAN+rVV10", "starting_structure": "a calculated one from the Alexandria database"}, "values": {"has_imaginary_modes": false, "highest_frequency_cm-1": 960, "optical_frequencies_at_gamma_cm-1": [89, 143, 172, 173, 195, 201, 214, 221, 222, 229, 250, 308, 320, 336, 350, 384, 385, 412, 419, 424, 449, 450, 479, 490, 503, 618, 731, 741, 755, 862, 867, 925, 949], "highest_longitudinal_frequency_at_gamma_cm-1": 960, "frequencies_at_zone_boundary_cm-1": {"q = (1, 0, 0) ≡ (0, 1, 0)": [44, 48, 53, 71, 129, 141, 153, 191, 203, 221, 228, 246, 254, 270, 289, 316, 323, 342, 381, 384, 414, 419, 451, 462, 472, 481, 485, 518, 617, 740, 755, 792, 867, 869, 949, 953], "q = (1/2, 1/2, 0)": [71, 81, 97, 120, 125, 135, 178, 204, 208, 217, 254, 277, 280, 281, 293, 331, 335, 340, 354, 362, 367, 387, 430, 472, 485, 491, 494, 498, 702, 708, 715, 779, 895, 910, 929, 943], "q = (1/2, 1/2, 1/2)": [78, 93, 96, 107, 142, 144, 189, 198, 216, 227, 240, 260, 297, 303, 307, 319, 323, 331, 356, 361, 388, 396, 425, 432, 474, 500, 502, 508, 701, 720, 752, 763, 867, 920, 930, 945], "q = (1, 0, 1/2) ≡ (0, 1, 1/2)": [85, 85, 96, 96, 150, 150, 195, 195, 208, 208, 236, 236, 255, 255, 325, 325, 348, 348, 364, 364, 411, 411, 438, 438, 479, 479, 508, 508, 684, 684, 780, 780, 871, 871, 942, 942], "q = (0, 0, 1/2)": [86, 86, 110, 110, 141, 141, 191, 191, 226, 226, 240, 240, 254, 254, 331, 331, 348, 348, 372, 372, 390, 390, 439, 439, 484, 484, 499, 499, 683, 683, 789, 789, 870, 870, 937, 937]}, "dispersion_cm-1": {"(ζ, 0, 0)": {"ζ = 0": [0, 0, 0, 89, 143, 172, 173, 201, 201, 214, 222, 229, 249, 259, 308, 320, 336, 350, 384, 385, 419, 424, 445, 450, 479, 484, 490, 503, 674, 731, 741, 755, 867, 925, 939, 949], "ζ = 1/2*": [71, 81, 98, 121, 123, 135, 180, 192, 209, 240, 240, 274, 278, 288, 290, 329, 337, 343, 348, 366, 366, 387, 430, 470, 486, 490, 494, 499, 703, 707, 715, 779, 894, 915, 926, 943], "ζ = 1": [44, 48, 53, 71, 129, 141, 153, 191, 203, 221, 228, 246, 254, 270, 289, 316, 323, 342, 381, 384, 414, 419, 451, 462, 472, 481, 485, 518, 617, 740, 755, 792, 867, 869, 949, 953]}, "(0, ζ, 0)": {"ζ = 0": [0, 0, 0, 89, 143, 172, 178, 195, 201, 214, 221, 222, 229, 250, 308, 320, 336, 350, 385, 390, 412, 424, 449, 450, 463, 479, 490, 521, 618, 741, 755, 793, 862, 867, 949, 953], "ζ = 1/2*": [30, 32, 34, 82, 135, 154, 163, 200, 208, 214, 221, 226, 246, 260, 301, 318, 329, 346, 384, 385, 413, 421, 451, 456, 467, 480, 488, 520, 618, 741, 755, 793, 864, 868, 949, 953], "ζ = 1": [44, 48, 53, 71, 129, 141, 153, 191, 203, 221, 228, 246, 254, 270, 289, 316, 323, 342, 381, 384, 414, 419, 451, 462, 472, 481, 485, 518, 617, 740, 755, 792, 867, 869, 949, 953]}, "(0, 0, ζ)": {"ζ = 0": [0, 0, 0, 89, 143, 172, 173, 201, 214, 216, 222, 229, 237, 258, 308, 332, 336, 350, 384, 385, 419, 424, 426, 450, 456, 479, 490, 503, 731, 741, 755, 819, 863, 867, 925, 949], "ζ = 1/4*": [68, 69, 88, 108, 140, 164, 179, 191, 209, 228, 237, 241, 264, 283, 305, 314, 332, 351, 359, 386, 403, 415, 430, 438, 473, 475, 492, 500, 687, 728, 780, 806, 866, 870, 930, 947], "ζ = 1/2": [86, 86, 110, 110, 141, 141, 191, 191, 226, 226, 240, 240, 254, 254, 331, 331, 348, 348, 372, 372, 390, 390, 439, 439, 484, 484, 499, 499, 683, 683, 789, 789, 870, 870, 937, 937]}}, "density_of_states": {"bin_width_cm-1": 50, "percent_of_modes": [1, 7, 8, 6, 11, 7, 10, 9, 7, 9, 3, 0, 0, 2, 4, 4, 0, 4, 7, 0]}, "mean_frequency_cm-1": 409, "mean_frequency_by_element_cm-1": {"Mg": 304, "W": 199, "O": 488}, "debye_temperature_of_the_mean_frequency_K": 785, "widest_gap_cm-1": 89, "branch_groups": [{"branches": 28, "range_cm-1": [0, 528], "kinetic_energy_percent": {"O": 59, "Mg": 21, "W": 20}}, {"branches": 4, "range_cm-1": [617, 819], "kinetic_energy_percent": {"O": 94}}, {"branches": 4, "range_cm-1": [861, 960], "kinetic_energy_percent": {"O": 93}}], "zero_point_energy_meV_per_atom": 76.1, "vibrational_free_energy_meV_per_atom": {"50 K": 76, "100 K": 75, "200 K": 66, "298 K": 51, "600 K": -29, "1000 K": -190}, "vibrational_entropy_J_per_K_mol_atoms": {"50 K": 1.2, "100 K": 4.4, "200 K": 11.6, "298 K": 17.9, "600 K": 32.3, "1000 K": 44.2}, "isochoric_heat_capacity_J_per_K_mol_atoms": {"50 K": 2.6, "100 K": 7.0, "200 K": 14.0, "298 K": 17.9, "600 K": 22.5, "1000 K": 24.0}, "isochoric_specific_heat_at_298_K_J_per_g_K": 0.395, "mean_on_site_force_constant_N_per_m": {"Mg": 153, "W": 891, "O": 284}, "rms_displacement_along_one_axis_at_298_K_Å": {"Mg": 0.087, "W": 0.066, "O": 0.087}, "rms_displacement_along_one_axis_at_0_K_Å": {"Mg": 0.053, "W": 0.028, "O": 0.056}, "rms_displacement_by_axis_at_298_K_Å": {"Mg": {"a": 0.074, "b": 0.109, "c": 0.075}, "W": {"a": 0.066, "b": 0.074, "c": 0.059}, "O": {"a": 0.082, "b": 0.091, "c": 0.085}}}, "measured": ["Measured on MgWO4 (P2/c): heat capacity 26.14 cal/(mol K) (298 K).", "Measured on MgWO4 (P2/c): heat capacity 18.18 J/(K·mol of atoms) (298.15 K, low-temperature calorimetry).", "Measured on MgWO4 (wolframite, P2/c): highest zone-centre phonon 916.8 cm⁻¹ (highest Raman-active mode (Ag); infrared modes not listed, Raman spectroscopy).", "Measured on MgWO4 (P2/c): highest zone-centre phonon 917 cm⁻¹ (Raman spectroscopy).", "Measured on MgWO4 (P2/c): standard entropy 101.12 J/(mol K) (298 K).", "Measured on MgWO4 (monoclinic, P2/c): standard entropy 101 J/(mol K) (298 K).", "Measured on MgWO4 (monoclinic, P2/c): standard entropy 101.2 J/(mol K) (298 K)."], "ground_state": {"method": "r²SCAN+rVV10", "program": "dft", "energy_above_hull_meV_per_atom": 81, "magnetic_order": "none"}, "notes_on_the_results": {"notes": ["The zone's boundary is listed only where a wave doubles the cell. The softest mode there has 72% of its kinetic energy on W, 18% on O and 10% on Mg.", "The displacements are rough, since they rest on long waves that slide layers, chains or molecules past one another.", "The remaining notes are on the crystal's structure and ground state.", "The crystal lies 81 meV per atom above another structure of this formula, a measured one (COD 9013903) in space group P2/c."]}, "run_times": {"this_property": ["r²SCAN+rVV10 single point, 21 runs (12 atoms, 72 k-points): 5 to 7 s each on 4 vCPUs (AMD EPYC), summing to 2.1 min.", "r²SCAN+rVV10 single point, 64 runs (24 atoms, 36 k-points): 6 to 20 s each on 16 vCPUs, summing to 9.3 min.", "r²SCAN DFPT permittivity and Born charges with their ground state (12 atoms, 60 k-points, further k-points of its own for the field's response): 9 s on 16 vCPUs (AMD EPYC).", "phonopy, phonon spectrum and thermal properties from given force constants (12 atoms): 6 s on 4 vCPUs (AMD EPYC).", "phonopy, phonon density of states from given force constants (12 atoms): 4 s on 4 vCPUs (AMD EPYC).", "phonopy, phonon dispersion from given force constants (12 atoms): 2 s on 4 vCPUs (AMD EPYC).", "Together these used 2.7 vCPU-hours."]}}